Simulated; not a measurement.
{"formula": "ScAg2", "space_group": "I4/mmm", "property": "relaxed structure and ground state", "method": {"name": "rVV10", "program": "VASP 6.6.1", "in_general": "The crystal is relaxed with density functional theory in VASP, a plane-wave PAW code, using rVV10, a nonlocal van der Waals functional, with spin. DFT starts from a learned potential's guess (PET-MAD or PET-OMat) where that lies near the starting structure, and from the starting structure too where the guess goes far. A few collinear magnetic orders are tried wherever a moment survives, and the relaxation keeps the starting symmetry unless such an order lowers it. All this is at 0 K, for perfectly ordered crystals, without zero-point energy, spin–orbit coupling or a Hubbard U. VASP gives the energies, forces and stresses, and our own optimiser moves the atoms and the cell, with the stress corrected for the finite cutoff."}, "values": {"volume_Å3_per_atom": 19.21, "density_g_per_cm3": 7.51, "formation_energy_eV_per_atom": -0.307, "band_gap_eV": 0.0, "magnetic_order": "none"}, "structure": {"cell": {"a": 3.577, "c": 9.008}, "sites": [["Sc", "2a", 0, 0, 0], ["Ag", "4e", 0, 0, 0.3343]], "relaxed_in": "rVV10", "starting_structure": "a calculated one from the Materials Project", "before_relaxation": {"space_group": "I4/mmm", "cell": {"a": 3.538, "c": 8.926}, "sites": [["Sc", "2a", 0, 0, 0], ["Ag", "4e", 0, 0, 0.3334]]}}, "notes_on_the_results": {"notes": ["Relaxed ScAg₂: space group I4/mmm, 3 atoms in the primitive cell, 19.21 Å³ per atom, 7.51 g/cm³", "Neighbours: Sc has 10 Ag (8 at 2.94 and 2 at 3.01 Å) and 4 Sc at 3.58 Å. Ag has 5 Sc (4 at 2.94 and 1 at 3.01 Å) and 5 Ag (4 at 2.95 and 1 at 2.99 Å).", "Formation energy: −0.307 eV per atom, from hcp Sc (space group P6_3/mmc) and fcc Ag (space group Fm-3m).", "Magnetism: no moments. No lower state came from starting with parallel spins.", "Band gap (rVV10): none, so it is a metal. The density of states at the Fermi level, averaged over about 0.1 eV, is 0.43 per eV per atom."]}, "run_times": {"this_calculation": ["VASP, rVV10 single point, 3 runs (3 atoms, light settings): from 25 s (400 k-points) to 51 s (75 k-points, spin-polarised) on 16 vCPUs, summing to 2.0 min.", "The learned potential PET-OMat, finite-difference Hessian to precondition DFT's relaxation, 2 runs (3 atoms): 9 s each on 4 vCPUs (Intel Xeon).", "VASP, rVV10 relaxation, 2 runs (3 atoms): 84 s (400 k-points, 4 steps) and 2.4 min (1,944 k-points, 3 steps) on 16 vCPUs (Intel Xeon).", "VASP, rVV10 single point with band energies (3 atoms, 864 k-points, bands at 184 k-points): 90 s on 16 vCPUs (AMD EPYC).", "Together these used 2.0 vCPU-hours."]}}